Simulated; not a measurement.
{"formula": "IrSbS", "space_group": "P2_1/c", "property": "effective masses", "method": {"name": "r²SCAN without spin–orbit coupling or phonons, as the bare bands' conductivity masses, averaged over each edge's carriers at 300 K", "program": "The DFT code and BoltzTraP2 26.3.1", "known_error": "In our tests against HSE06 with spin–orbit coupling, r²SCAN's mean masses were 8% off for the electrons of 12 semiconductors and 13% off for the holes of nine, which were mostly too light."}, "notes": ["A carrier's mass is the harmonic mean over directions.", "The distance to the next band is the least at one k-point, among the states within 0.1 eV of the edge.", "Spin–orbit coupling on its heavy atoms can change the masses markedly.", "Coordinates of k are in the reciprocal axes of the conventional cell."], "caution": "The crystal's structure or ground state is in some doubt; see the notes after the results.", "structure": {"cell": {"a": 6.26, "b": 6.072, "c": 6.267, "beta": 103.6}, "sites": [["Ir", "4e", 0.234, 0.0116, 0.2424], ["Sb", "4e", 0.3511, 0.6238, 0.1456], ["S", "4e", 0.1424, 0.1233, 0.8525]], "relaxed_in": "r²SCAN", "starting_structure": "a calculated one from the Alexandria database"}, "values": {"electron_mass_mₑ": 0.68, "electron_masses_by_direction_mₑ": {"along b": 0.53, "at 4° from a": 0.64, "at 4° from the normal to the ab plane": 1.1}, "electron_density_of_states_mass_mₑ": 1.4, "effective_density_of_conduction_states_at_300_K_per_cm3": 4.3e+19, "conduction_bottom_at": "zone-boundary point k = (0.5, 0.5, −0.5)", "distance_to_the_next_conduction_band_eV": 0.0, "hole_mass_mₑ": 0.45, "hole_masses_by_direction_mₑ": {"at 4° from the normal to the bc plane": 0.33, "at 4° from c": 0.42, "along b": 0.84}, "hole_density_of_states_mass_mₑ": 0.74, "effective_density_of_valence_states_at_300_K_per_cm3": 1.6e+19, "valence_top_at": "near k = (0.36, 0, −0.4)", "distance_to_the_next_valence_band_eV": 0.47}, "ground_state": {"method": "r²SCAN", "program": "dft", "energy_above_hull_meV_per_atom": 25, "magnetic_order": "none"}, "notes_on_the_results": {"notes": ["Two bands meet at the conduction bottom, to within 5 meV.", "The remaining notes are on the crystal's structure and ground state.", "The crystal lies 25 meV per atom above another structure of this formula, one from the Materials Project in space group P2_13.", "Without spin–orbit coupling, a narrow gap in r²SCAN of a compound of Sb, Te, Hg or Tl can be too wide as well as too narrow."]}, "run_times": {"this_property": ["r²SCAN single point with band energies, 6 runs (12 atoms, 96 k-points): from 9 s (bands at 75 k-points) to 20 s (bands at 275 k-points) on 16 vCPUs, summing to 81 s.", "r²SCAN single point with band energies (12 atoms, 96 k-points, bands at 2 k-points): 25 s on 4 vCPUs (Intel Xeon).", "BoltzTraP2, band interpolation and Boltzmann transport (12 atoms, 4 bands, 625 irreducible k-points): 21 s on 4 vCPUs (AMD EPYC).", "Together these used 25 vCPU-minutes."]}}